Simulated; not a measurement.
{"formula": "MgIn6Ga", "space_group": "P4/mmm", "property": "relaxed structure and formation energy", "method": {"name": "r²SCAN", "program": "our DFT code", "known_error": "On alloys and other crystals with few anions or none in our tests, it missed measured formation enthalpies by 0.05 eV per atom and volumes by 1.5% on average. Its competing phases and elements may have used any of our builds. Put on one zero, their energies agreed within 0.13 meV per atom in nine of ten, but about one magnetic run in fifty ended in another state."}, "notes": ["A learned potential took the relaxation's first steps, and DFT finished it. No distortion of lower symmetry was looked for, except any that an order of spins or orbitals brings, so the crystal may be unstable against one.", "The hull is built from a list of measured and predicted phases of these elements, in the same method. Most of those were relaxed by a learned potential and then loosely by DFT, which in a few left the potential's cell as it was.", "The states at the Fermi level are averaged over about 0.1 eV.", "A label such as In1 counts that element's sites, in the structure's order.", "The formation energy is relative to hcp Mg, tetragonal In and α-Ga.", "Our list of phases has no other structure of this formula, so none was compared."], "values": {"formation_energy_eV_per_atom": -0.001, "energy_above_hull_meV_per_atom": 65, "cohesive_energy_eV_per_atom": 2.37, "band_gap_eV": 0.0, "states_at_fermi_level_per_eV_per_atom": 0.34, "unenhanced_sommerfeld_coefficient_mJ_per_K2_per_mol_of_atoms": 0.79, "density_g_per_cm3": 6.68, "volume_Å3_per_atom": 24.31, "magnetic_order": "none", "dimensions_of_bonding": 3, "is_polar": false, "nearest_neighbours_Å": {"In–Ga": 3.21, "In–In": 3.21, "Mg–In": 3.21}, "neighbours": {"Mg": "12 In (4 at 3.21 and 8 at 3.26 Å) [cuboctahedron]", "In1": "4 Mg at 3.21 Å and 8 In at 3.26 Å [cuboctahedron]", "In2": "4 Ga at 3.21 Å and 8 In at 3.28 Å [cuboctahedron]", "In3": "8 In (4 at 3.21, 2 at 3.26 and 2 at 3.28 Å), 2 Mg at 3.26 Å and 2 Ga at 3.28 Å [cuboctahedron]", "Ga": "12 In (4 at 3.21 and 8 at 3.28 Å) [cuboctahedron]"}, "lowest_mixture_of_other_formulas": [{"formula": "In", "space_group": "Cmce", "share_of_atoms": 0.625, "formation_energy_eV_per_atom": -0.019, "lies_below_the_elements_reference": true, "structure_is_by_analogy": true}, {"formula": "MgInGa", "space_group": "F-43m", "share_of_atoms": 0.375, "formation_energy_eV_per_atom": -0.144, "structure_is_from": "Alexandria"}], "energy_above_that_mixture_meV_per_atom": 65}, "structure": {"cell": {"a": 4.544, "c": 9.419}, "sites": [["Mg", "1a", 0, 0, 0], ["In", "1c", 0.5, 0.5, 0], ["In", "1d", 0.5, 0.5, 0.5], ["In", "4i", 0, 0.5, 0.2487], ["Ga", "1b", 0, 0, 0.5]], "relaxed_in": "r²SCAN", "before_relaxation": {"source": "a calculated one from the Alexandria database", "space_group": "P4/mmm", "cell": {"a": 4.554, "c": 9.69}, "sites": [["Mg", "1a", 0, 0, 0], ["In", "1c", 0.5, 0.5, 0], ["In", "1d", 0.5, 0.5, 0.5], ["In", "4i", 0, 0.5, 0.2487], ["Ga", "1b", 0, 0, 0.5]]}}, "repeats": [{"of": "relaxation and ground state", "report": ["VASP relaxed MgIn₆Ga again in r²SCAN, from our DFT code's structure but with its own starting spins, with VASP's own PAW files and energies of the elements. Our DFT code's values are in brackets.", "It has space group P4/mmm, with a = 4.437 Å (4.544 Å), c = 9.888 Å (9.419 Å), and no atom shifted by more than 0.012 Å within the cell.", "Formation energy: −0.002 eV per atom (−0.001).", "Volume: 24.34 Å³ per atom (24.31).", "Gap: 0.00 eV (0.00)."], "run_times": {"this_calculation": ["The learned potential PET-OMat, finite-difference Hessian to precondition DFT's relaxation, 2 runs (8 atoms): 7 to 10 s each on 4 vCPUs (Intel Xeon)."]}}], "notes_on_the_results": {"notes": ["No moments survive from a start with parallel spins."]}, "run_times": {"relaxation_and_ground_state": ["The learned potential PET-MAD, first guess at the structure, which DFT may not use (8 atoms): 9 s on 4 vCPUs (Intel Xeon).", "Our DFT code, r²SCAN single point, 3 runs (8 atoms): from 8 s (192 k-points, light settings) to 13 s (192 k-points, spin-polarised, light settings) on 4 vCPUs (AMD EPYC), summing to 32 s.", "Our DFT code, r²SCAN relaxation (8 atoms, 192 k-points, 9 steps): 24 s on 4 vCPUs (AMD EPYC).", "Our DFT code, r²SCAN relaxation (8 atoms, 486 k-points, 5 steps): 10 s on 16 vCPUs (AMD EPYC).", "Our DFT code, r²SCAN single point with band energies (8 atoms, 216 k-points, bands at 121 k-points): 10 s on 4 vCPUs (AMD EPYC).", "Together these used 7.7 vCPU-minutes."]}}